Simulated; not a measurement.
{"formula": "SmCr2Si2", "space_group": "I4/mmm", "property": "plasma frequency and Fermi velocity", "method": {"name": "r²SCAN", "program": "Our DFT code and BoltzTraP2 26.3.1", "known_error": "In our tests on 28 metals, its plasma frequencies missed the measured ones by 13% in the median and were mostly too high, most of all in the magnets Fe and FeSn, at 1.7 and 2.6 times the measured."}, "notes": ["BoltzTraP2 interpolated the bands from 210 irreducible k-points. The sums over the Fermi surface are at 300 K, without spin–orbit coupling. The plasma frequency is Drude's, unscreened. All electrons are taken to have one mean free path λ, which isn't calculated. Correlations that make electrons heavier are left out.", "These are the figures of the magnetic order that is given, and can change much with that order.", "The remaining notes are on the crystal's structure and ground state.", "Sm is calculated as trivalent, with its 4f electrons held in the core, so their moment and levels are left out. Its PAW file is pslibrary's, regenerated with an added f projector that was set by agreement with VASP.", "r²SCAN can give a metal moments that are too large, or that the real one lacks, and can choose the wrong order.", "r²SCAN's large moments on Cr made several metals' volumes over 5% too large in our tests."], "values": {"plasma_frequency_eV": 3.05, "rms_fermi_velocity_1e5_m_per_s": 3.76, "resistivity_times_mean_free_path_1e-16_ohm_m2": 21.6, "lowest_plasma_frequency_eV": 2.63, "highest_plasma_frequency_eV": 3.24, "resistivity_times_mean_free_path_along_best_axis_1e-16_ohm_m2": 19.8, "resistivity_times_mean_free_path_along_worst_axis_1e-16_ohm_m2": 26.4}, "structure": {"cell": {"a": 4.039, "c": 10.737}, "sites": [["Sm", "2a", 0, 0, 0], ["Cr", "4d", 0, 0.5, 0.25], ["Si", "4e", 0, 0, 0.3875]], "relaxed_in": "r²SCAN", "starting_structure": "a calculated one from the Materials Project"}, "ground_state": {"method": "r²SCAN", "program": "our DFT code", "energy_above_hull_meV_per_atom": 0, "magnetic_order_without_4f_moments": "antiferromagnetic"}, "notes_on_the_results": {"notes": ["The plasma frequency is 3.24 eV in the ab plane and 2.63 along c, with a root mean square of 3.05. On their own k-mesh, these sums have 0.44 states per eV and atom at the Fermi level.", "The resistivity times λ is 19.8 × 10⁻¹⁶ Ω m² in the ab plane and 26.4 along c, with a harmonic mean of 21.6."]}, "run_times": {"this_property": ["Our DFT code, r²SCAN single point with band energies (5 atoms, 972 k-points, bands at 89 k-points, spin-polarised): 26 s on 4 vCPUs (AMD EPYC).", "Our DFT code, r²SCAN single point with band energies, 2 runs (5 atoms, 972 k-points, spin-polarised): 14 s (bands at 210 k-points) and 17 s (bands at 320 k-points) on 16 vCPUs (AMD EPYC).", "BoltzTraP2, band interpolation and Boltzmann transport, 2 runs (5 atoms, 4 bands): 3 s (89 irreducible k-points) and 5 s (210 irreducible k-points) on 4 vCPUs (Intel Xeon).", "Together these used 11 vCPU-minutes."]}}